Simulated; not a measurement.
{"fragment": "Al(CH3)2Cl", "formula": "AlC2H6Cl", "face": "Al₃Ti(110)", "about": "Part of a network of reactions for the thermal atomic layer deposition of Al3Ti on itself. The slab was cut from the crystal at rev-vdW-DF2's lattice (a = 3.833, c = 8.610 Å), and is 8.1 Å thick, with its lowest 57% of atoms held and Al outermost. In rev-vdW-DF2 it had the lowest surface energy of 23 endings of 9 low-index faces that aren't polar, each in its smallest cell, at chemical potentials midway between those of the film's equilibria with its two neighbouring solids. In rev-vdW-DF2's tests of this slab with Cl, CO and an adatom, a finer k-mesh than the energies' moved an energy of adsorption by up to 0.03 eV (1.9%), a wider cell (where the site was the same) by 0.007 eV (0.5%), and more held layers by 0.07 eV (4.5%), where the percentages are of those energies' mean size.", "method": "Plane-wave PAW DFT. rev-vdW-DF2 made the structures and vibrations, from starts that learned potentials proposed, and r²SCAN+rVV10, optB88-vdW and RPBE are single points on those structures. optB88-vdW is close kin to rev-vdW-DF2, so their agreement shows little, and RPBE has no dispersion, so it binds large fragments too weakly. A star marks what is adsorbed. Each fragment is alone in its cell on a clean face, where a film that grows is crowded and rough. Energies are electronic, with no zero-point energy unless they say so. The slab is Al66Ti18, with its lowest 48 atoms held, in a cell of 1.40 nm² by 25 Å, with a dipole correction. Its k-mesh is 2×2 shifted for structures and 3×3 shifted for energies, which are extrapolated from a Gaussian smearing of 0.2 eV. Each energy had a search for lower electronic states. rev-vdW-DF2's also tested for a magnet, and the other methods have spin only where it found one. Free molecules and solids were relaxed in rev-vdW-DF2 too, in cells and meshes of their own, and each method has one cutoff for them and the slab. Atoms count as bonded within 1.22 times the sum of their covalent radii plus 0.1 Å, and hollows of different stacking aren't told apart. Wavenumbers are with the slab held still, so by the reduced mass the stretch of a bond to one of its atoms is too low, by up to about half where that atom is much the lighter.", "search": "The learned potential PET-MAD relaxed 112 starts, which were made by bringing the free molecule down onto the face, and as that could put its centre on the slab, 48 more that were docked. It then tried 64 changes to the lowest. Another learned potential relaxed 144 more starts. DFT relaxed 4 of the proposed structures.", "known_errors": ["Against 9 binding energies of H, O and small molecules on Ru, Rh and Ir, derived from measurements, the mean absolute error was 0.33 eV (29% of the mean size) in rev-vdW-DF2, 0.49 (43%) in r²SCAN+rVV10, 0.33 (29%) in optB88-vdW and 0.29 (25%) in RPBE. In rev-vdW-DF2, all of them were too strong. RPBE's error is mostly that of NH₃ and two alkanes, which it binds too weakly or not at all. In rev-vdW-DF2, 7 differences between them of over 0.2 eV (0.61 on average) were 25% off, and 100% had the right sign. So rev-vdW-DF2 missed our pass mark (0.2 eV and 25%, with differences under 50% off and 85% right in sign). Trends between faces are barely tested. No measured case had a halogen, a precursor or a large ligand, or was on Mo or a compound.", "In all 26 whole reactions that were checked against tabulated enthalpies (of metal halides, carbonyls and RuO₄), all four methods put the way from the gaseous precursor to the film too far uphill, by a mean 1.6 to 1.9 eV a molecule (47% to 57% of the mean size). Their spread doesn't show this error, and how it's shared among the steps is unknown.", "A random 75 early fragments were searched again, about three times as hard and from another seed. In rev-vdW-DF2 that found a state over 0.1 eV lower (3% of a mean formation energy) in 6 of them, by at most 0.8 eV. The larger ones among them had had about 50 to 65 starts on PET-MAD, where later ones have 112."], "first_starts_that_became_something_else_on_PET-MAD": {"Al(CH3)Cl* + CH3*": 3}, "adsorption_energy_eV": {"reaction": "Al(CH3)2Cl(g) → Al(CH3)2Cl*", "rev-vdW-DF2": -1.05, "r²SCAN+rVV10": -1.09, "optB88-vdW": -1.03, "RPBE": -0.18, "range": "0.91 eV, 109% of their mean size (0.06 eV without RPBE)", "signs": "agree"}, "formation_energy_eV": {"reaction": "Al(solid) + 2 CH4(g) + HCl(g) → Al(CH3)2Cl* + 1.5 H2(g)", "rev-vdW-DF2": -0.9, "r²SCAN+rVV10": -0.87, "optB88-vdW": -1.1, "RPBE": 0.07, "range": "1.17 eV, 159% of their mean size (0.23 eV without RPBE)", "signs": "differ, but only by RPBE's"}, "desorption": {"about": "Whole, by detailed balance with an ideal gas, assuming that every collision sticks with no barrier, on 15 sites a nm². It may react sooner. The adsorbate's atoms vibrate harmonically on a rigid slab, with imaginary modes and those under 50 cm⁻¹ raised to that, which understates the entropy of what is loosely bound.", "°C": [200, 300, 400], "rev-vdW-DF2_zero_point_change_on_adsorbing_eV": -0.0, "free_energy_of_adsorption_at_10_Pa_eV": {"rev-vdW-DF2": [0.25, 0.51, 0.77], "r²SCAN+rVV10": [0.2, 0.46, 0.72], "optB88-vdW": [0.27, 0.53, 0.78]}, "log10_rate_constant_per_s": {"rev-vdW-DF2": [6.6, 8.4, 9.6], "r²SCAN+rVV10": [6.1, 8.0, 9.3], "optB88-vdW": [6.8, 8.5, 9.7], "range": [0.7, 0.5, 0.4]}, "unbound_at_this_structure_or_too_weakly_bound_for_a_rate_in": ["RPBE"]}, "in_rev-vdW-DF2": {"bonded": "Al to 4 Al and 1 Ti; Cl to 2 Al", "bonds_to_the_slab_Å": {"Al1–Ti(s)": [2.93], "Al1–Al(s)": [3.01, 3.01, 3.08, 3.08], "Cl10–Al(s)": [2.52, 2.53]}, "own_bonds_Å": {"Al1–C2": 2.0, "Al1–C6": 2.0, "Al1–Cl10": 2.69}, "bader_charge_e": -0.79, "bader_charges_e": {"Al1": 1.57, "C2": -0.71, "C6": -0.71, "Cl10": -0.87}, "work_function_eV": {"clean": 4.3, "with_it": 4.55}, "d_band_centre_of_the_bonded_atoms_when_clean_eV": 1.23, "largest_move_of_a_slab_atom_Å": 0.07, "wavenumbers_cm-1": "33 54 63 102 115 129 132 153 155 164 196 218 537 563 576 620 630 705 1160 1168 1386 1387 1393 1398 2902 2903 2968 2969 2986 2987", "structure_Å": "Al1 0.00 0.00 1.66; C2 -1.64 0.34 2.75; H3 -2.59 0.04 2.30; H4 -1.72 1.40 3.04; H5 -1.52 -0.23 3.69; C6 1.63 0.34 2.76; H7 2.59 0.04 2.30; H8 1.52 -0.24 3.70; H9 1.72 1.40 3.05; Cl10 -0.01 -2.65 2.13; Ti(s) 0.00 -0.09 -1.26; Al(s) -1.38 -2.24 0.06; Al(s) 1.37 2.08 -0.03; Al(s) 1.37 -2.23 0.05; Al(s) -1.37 2.08 -0.03"}, "doubts": ["Some of these results are doubtful; see the notes after them."], "notes_on_the_results": {"doubts": ["In DFT 3 of its 4 starts didn't stay whole, and the lowest of those became Al(CH3)Cl* + CH3*, so this minimum may be a high and short-lived one, whose energy is no guide to how strongly the face binds it."]}, "run_times": ["a search for a fragment's poses with the learned potential PET-MAD (94 atoms): 1,115 s on 16 vCPUs (Intel Xeon).", "relaxations with a learned potential, and not DFT (94 atoms): 39 s on one shared H100.", "rev-vdW-DF2 relaxation of a slab, 5 runs (84 to 94 atoms): 22 to 859 s each on 16 vCPUs (AMD EPYC, Intel Xeon).", "rev-vdW-DF2 single point on a slab, with a search for lower electronic states, 3 runs (84 to 94 atoms): 16 to 228 s each on 16 vCPUs (AMD EPYC).", "r²SCAN+rVV10 single point on a slab, with a search for lower electronic states, 2 runs (84 to 94 atoms): 87 to 138 s each on 16 vCPUs (AMD EPYC).", "optB88-vdW single point on a slab, with a search for lower electronic states, 2 runs (84 to 94 atoms): 23 to 50 s each on 16 vCPUs (AMD EPYC).", "RPBE single point on a slab, with a search for lower electronic states, 2 runs (84 to 94 atoms): 21 to 129 s each on 16 vCPUs (AMD EPYC, Intel Xeon).", "rev-vdW-DF2 force constants of an adsorbate by finite differences in the DFT code, 2 runs (94 atoms): 461 to 886 s each on 16 vCPUs (AMD EPYC, Intel Xeon)."]}